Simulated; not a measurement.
{"formula": "CoRh2Se2", "space_group": "Ibam", "property": "magnetic ground state among collinear orders", "method": {"name": "r²SCAN", "program": "dft", "known_error": "On metals of V to Ni other than oxides and halides in our tests, it told rightly whether a magnet has a net moment or is an antiferromagnet in 82 of 96, made strong magnets' net moments 14% too large on average, and gave moments to 13 of 22 that have no magnetic order. Its competing phases and elements may have used any of our builds. Put on one zero, their energies agreed within 0.13 meV per atom in nine of ten, but about one magnetic run in fifty ended in another state."}, "notes": ["The moments are spins alone, and a site's is that within a sphere whose radius is about 0.4 of its atom's shortest bond.", "Plain r²SCAN's moments in the antiferromagnetic metals that we tested were about right where the measured ones are large, but 1 to 2 μB too high where those are about 2 μB or less. Plain r²SCAN also gives moments, small or large, to many metals that have no magnetic order.", "r²SCAN puts the magnetic metals Cr, Fe and Co too low in energy beside many of their compounds, so this crystal's energy above the hull may be too high."], "caution": "Some of these results are doubtful; see the notes after them.", "values": {"magnetic_order": "antiferromagnetic", "kind_of_order_is_decided_in_this_method": true, "net_moment_μB_per_formula_unit": 0.0, "site_moments_μB": {"Co": [1.17, -1.17], "Rh": [0.09, -0.09]}, "list_of_orders": [{"order": "the ground state's order (spins opposed in none of the Co–Co pairs at 2.46 Å, none at 5.87 Å and all at 5.97 Å)", "energy_meV_per_magnetic_atom": -19.0}, {"order": "spins opposed in none of the Co–Co pairs at 2.46 Å, all at 5.87 Å and half at 5.97 Å", "energy_meV_per_magnetic_atom": -0.3}, {"order": "parallel spins", "energy_meV_per_magnetic_atom": 0}, {"order": "spins opposed in half of the Co–Co pairs at 2.46 Å, all at 5.87 Å and half at 5.97 Å", "energy_meV_per_magnetic_atom": 17.9}, {"order": "spins opposed in all of the Co–Co pairs at 2.46 Å, none at 5.87 Å and all at 5.97 Å (0.9 μB on Co)", "energy_meV_per_magnetic_atom": 79}]}, "structure": {"cell": {"a": 5.878, "b": 10.387, "c": 4.912}, "sites": [["Co", "4a", 0, 0, 0.25], ["Rh", "8j", 0.1251, 0.3874, 0], ["Se", "8j", 0.2228, 0.1479, 0]], "relaxed_in": "r²SCAN", "starting_structure": "a calculated one from the Alexandria database"}, "ground_state": {"method": "r²SCAN", "program": "dft", "energy_above_hull_meV_per_atom": 153}, "notes_on_the_results": {"notes": ["By their coarse meshes of k-points, the list's energies can be several meV off.", "Spins are parallel out to 5.88 Å, and opposed in all of the Co–Co pairs at 5.97 Å and in none at 6.37 Å. The spins form alternating (010) layers, 5.2 Å apart.", "This is the lowest state found from 14 collinear starts. The list's distances and energies, per Co, are from rougher runs with fewer k-points, on the structure relaxed from parallel spins. With the two compared states relaxed and with the full k-points, this state lies 19.0 meV per Co below parallel spins. The list leaves out further states, from +23 up."]}}